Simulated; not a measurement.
{"formula": "RaMg2Sb2", "space_group": "P-3m1", "property": "Mössbauer parameters", "of": {"nucleus": "121Sb"}, "method": {"name": "r²SCAN+rVV10", "program": "dft", "known_error": "In our tests its isomer shifts missed 16 measured ones by 0.5 mm/s on average, and its quadrupole couplings missed 83 measured ones of various elements, three of them Sb's, by 10% in the median."}, "notes": ["The parameters are for atoms at rest. Velocities are for the γ ray of 37.13 keV. The coupling is eQVzz, for the ground level's tabulated quadrupole moment Q of −543 mb (Stone, IAEA, INDC(NDS)-0833, 2021).", "The isomer shift is against InSb, from the density at the nucleus by a straight line that is fitted to the measured shifts of 16 sites. In our tests that line put InSb itself at +0.47 mm/s, and not at zero. How well it ranks similar crystals hasn't been tested.", "Spin–orbit coupling is left out, which can move the gradients at and beside Sb. In our tests it moved some heavy elements' by next to nothing, and Bi's in Bi₂Se₃ by over half.", "The remaining notes are on the crystal's structure and ground state.", "Nearly all the compounds of Ra from which the hull is built are copies of like elements' compounds, so a missing competing phase is likelier than usual.", "The gap in r²SCAN+rVV10 is typically 20 to 30% too narrow, by our tests.", "With spin–orbit coupling a gap in r²SCAN+rVV10 is usually too narrow, so it needn't be nearer the real one than the gap without."], "structure": {"cell": {"a": 4.805, "c": 8.36}, "sites": [["Ra", "1a", 0, 0, 0], ["Mg", "2d", "1/3", "2/3", 0.3791], ["Sb", "2d", "1/3", "2/3", 0.725]], "relaxed_in": "r²SCAN+rVV10", "starting_structure": "a calculated one, made by putting other elements into a structure from the Materials Project or the Crystallography Open Database, with its cell estimated from like compounds, by learned potentials and a fit to DFT's volumes"}, "values": {"sites": {"Sb": {"isomer_shift_mm_per_s": 1.39, "quadrupole_coupling_mm_per_s": 0.33, "Vzz_1e21_V_per_m2": -0.75, "asymmetry": 0, "Vzz_axis": "along c (towards a neighbouring Mg)"}}}, "ground_state": {"method": "r²SCAN+rVV10", "program": "dft", "energy_above_hull_meV_per_atom": 0, "magnetic_order": "none"}, "notes_on_the_results": {"notes": ["By Löwdin's projections, Sb's valence shell holds 1.64 s and 4.60 p electrons, of which the p orbital along the axis of Vzz holds 1.53 electrons, and the two across it 1.53 each on average. These counts move charge from anions to cations, so they compare only between sites with like neighbours, and to about 0.03 electron. In our tests an imbalance of under 0.2 electron followed the gradient poorly. In a few test crystals an s electron was worth about −19 mm/s of shift, and a p electron +1."]}, "run_times": {"this_property": ["r²SCAN+rVV10 single point with electric field gradients (5 atoms, 288 k-points): 17 s on 4 vCPUs (Intel Xeon).", "r²SCAN+rVV10 single point (5 atoms, 288 k-points): 25 s on 4 vCPUs (Intel Xeon).", "Together these used 2.8 vCPU-minutes."]}}